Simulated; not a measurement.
{"formula": "Sc2Ni6C", "space_group": "P4/mmm", "property": "orbital make-up of the electronic states", "method": {"name": "r²SCAN, with Löwdin's projections of the states", "program": "our DFT code", "known_error": "In our tests on 61 crystals, our DFT code and VASP agreed within 0.05 eV on a centre and 1 point on a share nine times in ten, but another choice of orbitals often changes a share by 10 to 60% of itself, and typically moves a centre by 0.1 eV, or by 0.3 for an early metal's d and 0.7 for a metal's p."}, "notes": ["Our DFT code projects the states on free atoms' orbitals, made orthogonal by Löwdin's method, and our own script averages over energy, so counts and shares are approximate.", "A shell's centre is the mean energy of the middle 80% of its filled states, over all its element's atoms, and its marks are the means around their 10% and 90% points. Its count includes its share of the bonds, so a formally empty shell has one too.", "Energies are from the Fermi level, and states are counted down to −12 eV, or −17 for Sc 3d and C 2p. A shell may have gaps between its marks, so its centre is a mean and needn't be a level. Weight in a distant band can pull a mark far out, and the centre too.", "Densities of states are of both spins, and are converged to about 5%, except beside narrow peaks and in dips. Those at the Fermi level are averaged over about 0.1 eV, so beside a steep edge they take in its tail.", "The rest of the states lies in shells that aren't named, such as most elements' outer s, or in no orbital, as between the atoms. Most metals' empty p shells aren't projected on, so their neighbours' counts and shares take in part of that weight.", "The d shell of Sc is wide enough to take in part of the neighbours' states, so its weight in the filled states and at the Fermi level can be too high."], "caution": "The crystal's structure or ground state is in some doubt; see the notes after the results.", "values": {"filled_shells": {"Sc 3d": {"electrons_per_atom": 2.0, "centre_eV": -2.98, "lower_mark_eV": -5.0, "upper_mark_eV": -1.3}, "Ni 3d": {"electrons_per_atom": 8.8, "centre_eV": -2.37, "lower_mark_eV": -3.9, "upper_mark_eV": -1.1}, "C 2p": {"electrons_per_atom": 3.6, "centre_eV": -5.83, "lower_mark_eV": -7.3, "upper_mark_eV": -1.8}}, "states_at_the_fermi_level_per_eV_per_atom": 0.64, "mean_states_per_eV_per_atom_in_ranges_from_the_fermi_level": {"−1.5 to 0 eV": 0.85, "−0.3 to 0 eV": 0.65, "0 to 0.3 eV": 0.57, "0 to 1.5 eV": 0.64}, "shares_at_the_fermi_level_percent": {"Ni 3d": 66, "C 2p": 12, "Sc 3d": 7, "the rest": 15}, "states_at_the_fermi_level_per_eV_per_atom_of_its_element": {"Sc 3d": 0.19, "Ni 3d": 0.63, "C 2p": 0.69}}, "structure": {"cell": {"a": 3.82, "c": 7.262}, "sites": [["Sc", "2g", 0, 0, 0.2613], ["Ni", "2e", 0, 0.5, 0.5], ["Ni", "2f", 0, 0.5, 0], ["Ni", "2h", 0.5, 0.5, 0.2607], ["C", "1c", 0.5, 0.5, 0]], "relaxed_in": "r²SCAN", "starting_structure": "a calculated one, made by putting other elements into a structure from the Materials Project or the Crystallography Open Database and relaxing it with the learned potential PET-OMat"}, "ground_state": {"method": "r²SCAN", "program": "our DFT code", "energy_above_hull_meV_per_atom": 36, "magnetic_order": "none"}, "notes_on_the_results": {"notes": ["Within 1.5 eV of the Fermi level the density of states, per eV and atom and averaged over about 0.1 eV, is highest (1.96) at the lower end of that range. Within 1.5 eV of the Fermi level it is lowest (0.083) at −0.50 eV.", "The remaining notes are on the crystal's structure and ground state.", "Another structure of this formula, one from Alexandria in space group Fm-3m, lies 29 meV per atom below the crystal."]}, "run_times": {"this_property": ["Our DFT code, r²SCAN single point with density of states (9 atoms, 405 k-points, 2,601-point k-mesh for the density of states): 9 s on 16 vCPUs (AMD EPYC)."]}}